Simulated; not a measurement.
{"formula": "VCo3", "space_group": "P6_3/mmc", "property": "magnetocrystalline anisotropy and orbital moments", "method": {"name": "r²SCAN with spin–orbit coupling, in the projected form, by second variation, summed by tetrahedra, without the spins' canting", "program": "dft", "known_error": "On 20 ferromagnetic metals in our tests, given their measured structures and orders, it had the measured easy direction for 16 and the anisotropy constant within a factor of two for 10, but another order can reverse its sign. r²SCAN has no unique form for spins that can tilt. On 60 random magnets with small cells, in the DFT code but with smearing, older PAW data and coarser k-meshes, the spin–orbit part in its multicollinear form, which we trust less, differed from the projected form's by a median of 21%, and had the other sign for 6."}, "notes": ["The anisotropy is for 0 K, and includes the dipolar energy. We haven't tested the orbital moments against measurements.", "The remaining notes are on the crystal's structure and ground state.", "r²SCAN puts the magnetic metals Cr, Fe and Co too low in energy beside many of their compounds, so one that has been made can seem unstable, most of all where that element is among its competing phases.", "r²SCAN can give a metal moments that are too large, or that the real one lacks, and can choose the wrong order."], "structure": {"cell": {"a": 4.978, "c": 12.136}, "sites": [["V", "2b", 0, 0, 0.25], ["V", "4f", "1/3", "2/3", 0.089], ["Co", "6h", 0.5042, 0.0084, 0.25], ["Co", "12k", 0.1664, 0.3328, 0.5827]], "relaxed_in": "r²SCAN", "starting_structure": "a calculated one from the Materials Project"}, "values": {"anisotropy_constant_MJ_per_m3": -0.29, "anisotropy_energy_meV_per_magnetic_atom": -0.019, "easy_plane_at_right_angles_to": "c", "direction_is_clear_of_the_k_point_error": true, "field_that_turns_it_out_of_the_plane_T": 1.4, "spin_magnetisation_T": 0.5, "orbital_moments_μB": {"spins along c": {"V1": -0.016, "V2": -0.016, "Co1": 0.044, "Co2": 0.052}, "spins along a": {"V1": -0.017, "V2": -0.015, "Co1": 0.043, "Co2": 0.052}}}, "ground_state": {"method": "r²SCAN", "program": "dft", "energy_above_hull_meV_per_atom": 35, "magnetic_order": "ferrimagnetic"}, "notes_on_the_results": {"notes": ["In the calculated order, spins are parallel out to 2.43 Å, and opposed in all of the Co1–V2 pairs at 2.45 Å and in none of the Co2–Co2 pairs at 2.47 Å. An element's sites are numbered as they come in the structure. The real crystal's pattern can be another.", "Spin–orbit coupling is added to the collinear state by second variation. In r²SCAN the spin moments within atomic spheres are V1 −1.21, V2 −1.11, Co1 1.08, Co2 1.21 μB. The magnetic atoms are taken to be those of V1, V2, Co1 and Co2.", "The spins lie in the plane at right angles to c. Along c they cost 0.0194 meV per magnetic atom more, so K = −0.286 MJ/m³, to within about 0.072 from the k-points and how they are summed.", "In meV per magnetic atom, the energy along a less that along c is made of −0.0102 from spin–orbit coupling in second variation with smearing, −0.0097 from removing the smearing and +0.0005 from the dipolar fields between the atoms (without a sample's shape). Half the change in each element's spin–orbit energy is V −0.0003, Co −0.0103. That splits what two elements cause together equally between them, and would add up to the first part if second order were exact. The shares leave out what removing the smearing adds, so they are at best a rough guide to which element causes the anisotropy.", "Orbital moments are means over a site's atoms, projected on orthogonalised (Löwdin) atomic orbitals, in second variation, and positive where parallel to the atom's spin.", "As a magnet it has no easy axis, and so no magnetic hardness.", "The dipolar part is summed over the spin density of the run without spin–orbit coupling. It leaves out each atom's field on itself, taking an atom to be all the points that lie nearest to it.", "In its projected form, r²SCAN sees the spin density only along the direction that is being tested, so a tilt of the spins away from that direction has no exchange field. Symmetry lets the spins cant when they lie along some of these directions. The projected form leaves out the energy of that canting, which can exceed the whole anisotropy, and reverse its sign.", "The finest k-mesh has 5,184 points. The directions' energies are summed on it by tetrahedra, which have no smearing but converge more slowly with the k-mesh. The density, the spin and orbital moments and the elements' shares have a Gaussian smearing of 0.1 eV. The PAW data and the cutoff, of 561 eV, are the defaults of the DFT code."]}, "run_times": {"this_property": ["r²SCAN single point (24 atoms, 192 k-points, spin-polarised): 27 s on 8 vCPUs (Intel Xeon).", "NumPy and SciPy, dipolar sum over the spin density: 9 s on 8 vCPUs (Intel Xeon).", "r²SCAN single point with force-theorem magnetic anisotropy, continued from the converged state, 2 runs (24 atoms, 192 k-points, spin-polarised): 4.8 min (1,536-point k-mesh for the non-self-consistent bands) and 10 min (5,184-point k-mesh for the non-self-consistent bands) on 8 vCPUs (Intel Xeon).", "Together these used 2.1 vCPU-hours."]}}